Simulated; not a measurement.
{"formula": "CrGeRuO6", "space_group": "P4_2nm", "property": "relaxed structure and formation energy", "method": {"name": "r²SCAN+U (U = 1 eV on Cr)", "program": "dft", "known_error": "On oxides and halides with a U in our tests, it missed measured formation enthalpies by 0.03 eV per atom and volumes by 1% on average. Its competing phases and elements may have used any of our builds. Put on one zero, their energies agreed within 0.13 meV per atom in nine of ten, but about one magnetic run in fifty ended in another state."}, "notes": ["A learned potential took the relaxation's first steps, and DFT finished it. No distortion of lower symmetry was looked for, except any that an order of spins or orbitals brings, so the crystal may be unstable against one.", "The hull is built from a list of measured and predicted phases of these elements, in the same method. Most of those were relaxed by a learned potential and then loosely by DFT, which in a few left the potential's cell as it was.", "The energies of the metals with a U, and of O₂, F₂ and Cl₂, each have a shift that is fitted to measured formation enthalpies.", "A label such as O1 counts that element's sites, in the structure's order.", "Our list of phases has no other structure of this formula, so none was compared.", "The calculation leaves out spin–orbit coupling, which is strong on Ru, and can change or remove the moments, and with them the order and any gap.", "r²SCAN+U can choose the wrong magnetic order, or give one to a crystal that really has none."], "caution": "Some of these results are doubtful; see the notes after them.", "values": {"formation_energy_eV_per_atom": -1.758, "energy_above_hull_meV_per_atom": 15, "band_gap_eV": 0.23, "gap_is_direct": false, "least_direct_gap_eV": 0.26, "density_g_per_cm3": 5.96, "volume_Å3_per_atom": 9.96, "magnetic_order": "ferrimagnetic", "kind_of_order_is_decided_in_this_method": true, "net_moment_μB_per_formula_unit": 0.0, "dimensions_of_bonding": 3, "is_polar": true, "nearest_neighbours_Å": {"Ge–O": 1.87, "Ru–O": 1.93, "Cr–O": 1.94}, "neighbours": {"Cr": "6 O (2 at 1.94, 2 at 1.96 and 2 at 1.97 Å) [CrO₆ octahedron, angles 78 to 100°]", "Ge": "6 O (2 at 1.87, 2 at 1.89 and 2 at 1.90 Å) [GeO₆ octahedron, angles 80 to 99°]", "Ru": "6 O (2 at 1.93, 2 at 1.95 and 2 at 1.97 Å) [RuO₆ octahedron, angles 77 to 99°]", "O1": "1 Ge at 1.89 Å, 1 Ru at 1.95 Å and 1 Cr at 1.97 Å", "O2": "1 Ge at 1.87 Å, 1 Cr at 1.94 Å and 1 Ru at 1.97 Å", "O3": "1 Ge at 1.90 Å, 1 Ru at 1.93 Å and 1 Cr at 1.96 Å"}, "shortest_distances_of_other_pairs_Å": {"Cr–Ru": 2.91, "Cr–Ge": 2.93, "Ge–Ru": 2.97}, "lowest_mixture_of_other_formulas": [{"formula": "Cr2RuO6", "space_group": "P4_2/mnm", "share_of_atoms": 0.4, "formation_energy_eV_per_atom": -1.835, "structure_is_from": "our own calculations"}, {"formula": "GeO2", "space_group": "P4_2/mnm", "share_of_atoms": 0.333, "formation_energy_eV_per_atom": -1.917, "structure_is_from": "the Materials Project"}, {"formula": "CrRu3O8", "space_group": "Immm", "share_of_atoms": 0.267, "formation_energy_eV_per_atom": -1.502, "structure_is_from": "our own calculations"}], "energy_above_that_mixture_meV_per_atom": 15}, "structure": {"cell": {"a": 4.512, "c": 8.808}, "sites": [["Cr", "2a", 0, 0, 0], ["Ge", "2a", 0, 0, 0.3326], ["Ru", "2a", 0, 0, 0.6699], ["O", "4c", 0.191, 0.191, 0.4967], ["O", "4c", 0.1914, 0.1914, 0.1714], ["O", "4c", 0.203, 0.203, 0.833]], "relaxed_in": "r²SCAN+U (U = 1 eV on Cr)", "before_relaxation": {"source": "a calculated one from the Alexandria database", "space_group": "P4_2nm", "cell": {"a": 4.538, "c": 9.076}, "sites": [["Cr", "2a", 0, 0, 0], ["Ge", "2a", 0, 0, 0.333], ["Ru", "2a", 0, 0, 0.6664], ["O", "4c", 0.191, 0.191, 0.4976], ["O", "4c", 0.1955, 0.1955, 0.1714], ["O", "4c", 0.2008, 0.2008, 0.8333]]}}, "notes_on_the_results": {"notes": ["Through its 6 O, Cr shares edges with 1 Ge and 1 Ru, and corners with 4 Ge and 4 Ru. Through its 6 O, Ge shares edges with 1 Cr and 1 Ru, and corners with 4 Cr and 4 Ru. Through its 6 O, Ru shares edges with 1 Cr and 1 Ge, and corners with 4 Cr and 4 Ge.", "The formation energy is relative to Cr's fitted energy, diamond Ge, hcp Ru and O₂'s fitted energy.", "Occupations of the d shells' natural orbitals, out of 1 for each spin, with U = 1 eV on Cr: Cr, majority 0.96, 0.95, 0.93, 0.33, 0.30 and minority 0.26, 0.25, 0.11 × 2, 0.07.", "The electrons with a U may settle in several states, and this is the lowest that a search found in this cell.", "The band gap is indirect, from M to A. Both edges of the gap belong to the spin of the positive moments. The least direct gap within one spin lies at A.", "The crystal has moments on Ru, which has no U, and in our tests on such compounds so narrow a gap in r²SCAN+U was typically a seventh of HSE06's."]}, "run_times": {"relaxation_and_ground_state": ["The learned potential PET-OMat, first guess at the structure, which DFT may not use (18 atoms): 9 s on 4 vCPUs (Intel Xeon).", "r²SCAN+U single point, 25 runs (18 atoms): from 12 s (100 k-points, light settings) to 31 s (192 k-points, spin-polarised) on 4 vCPUs, summing to 8.9 min.", "r²SCAN+U single point, 15 runs (spin-polarised): from 9 s (36 atoms, 75 k-points, light settings) to 36 s (36 atoms, 64 k-points, light settings) on 16 vCPUs (AMD EPYC), summing to 4.9 min.", "r²SCAN+U search for the lowest filling of the orbitals, 5 runs (18 atoms, 18 k-points, spin-polarised, light settings): 11 to 73 s each on 4 vCPUs (AMD EPYC), summing to 2.3 min.", "r²SCAN+U relaxation, 10 runs (spin-polarised): from 23 s (18 atoms, 192 k-points, 7 steps) to 2.9 min (36 atoms, 108 k-points, 8 steps) on 16 vCPUs, summing to 9.9 min.", "r²SCAN+U single point with band energies (18 atoms, 192 k-points, bands at 73 k-points, spin-polarised): 22 s on 16 vCPUs (AMD EPYC).", "r²SCAN+U single point with band energies (18 atoms, 192 k-points, bands at 6 k-points, spin-polarised): 30 s on 4 vCPUs (AMD EPYC).", "Together these used 4.8 vCPU-hours."]}}